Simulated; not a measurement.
{"formula": "Nb3Te4Se2", "space_group": "P3m1", "property": "electric field gradients and quadrupole couplings", "method": {"name": "r²SCAN+rVV10", "program": "dft", "known_error": "In our tests on 74 crystals, none a known magnet or with a U, 83 quadrupole couplings lay typically 10% from the measured ones, but small ones can be far off, and in four salts with nearly degenerate d orbitals Fe's Mössbauer splittings were mostly 1.6 to 3 times too large."}, "notes": ["The gradients are for atoms at rest. Vzz is the tensor's principal value of largest size. A coupling is the size of eQVzz/h, for the isotope's tabulated quadrupole moment Q (Stone, IAEA, INDC(NDS)-0833, 2021). A site's number counts its element's sites in the structure's order.", "Spin–orbit coupling is left out, which can move the gradients at and beside Te. In our tests it moved some heavy elements' by next to nothing, and Bi's in Bi₂Se₃ by over half.", "The gradients are those of the magnetic state, whose order, uneven filling of the orbitals or slight distortion can give a site a gradient or an asymmetry that the structure's symmetry forbids. Where it makes a site's atoms differ, the largest is given. An NQR line leaves out the hyperfine field of that order, which would split it.", "The remaining notes are on the crystal's structure and ground state.", "r²SCAN+rVV10 can give a metal moments that are too large, or that the real one lacks, and can choose the wrong order."], "caution": "The crystal's structure or ground state is in some doubt; see the notes after the results.", "structure": {"cell": {"a": 3.614, "c": 21.232}, "sites": [["Nb", "1a", 0, 0, 0], ["Nb", "1a", 0, 0, 0.3475], ["Nb", "1b", "1/3", "2/3", 0.6655], ["Te", "1a", 0, 0, 0.578], ["Te", "1a", 0, 0, 0.7529], ["Te", "1b", "1/3", "2/3", 0.0876], ["Te", "1b", "1/3", "2/3", 0.9126], ["Se", "1b", "1/3", "2/3", 0.2709], ["Se", "1b", "1/3", "2/3", 0.4241]], "relaxed_in": "r²SCAN+rVV10", "starting_structure": "a calculated one from the Alexandria database"}, "values": {"sites": {"Nb1": {"Vzz_1e21_V_per_m2": -7.73, "asymmetry": 0.0, "Vzz_axis": "along c", "isotope": "93Nb", "quadrupole_coupling_size_MHz": 59.8, "highest_NQR_line_MHz": 9.96}, "Nb2": {"Vzz_1e21_V_per_m2": -7.93, "asymmetry": 0.0, "Vzz_axis": "along c", "isotope": "93Nb", "quadrupole_coupling_size_MHz": 61.3, "highest_NQR_line_MHz": 10.2}, "Nb3": {"Vzz_1e21_V_per_m2": -7.7, "asymmetry": 0.0, "Vzz_axis": "along c", "isotope": "93Nb", "quadrupole_coupling_size_MHz": 59.6, "highest_NQR_line_MHz": 9.93}, "Te1": {"Vzz_1e21_V_per_m2": -12.5, "asymmetry": 0.0}, "Te2": {"Vzz_1e21_V_per_m2": -11.3, "asymmetry": 0.0}, "Te3": {"Vzz_1e21_V_per_m2": -13.5, "asymmetry": 0.0}, "Te4": {"Vzz_1e21_V_per_m2": -11.4, "asymmetry": 0.0}, "Se1": {"Vzz_1e21_V_per_m2": -8.67, "asymmetry": 0.0}, "Se2": {"Vzz_1e21_V_per_m2": -7.89, "asymmetry": 0.0}}}, "ground_state": {"method": "r²SCAN+rVV10", "program": "dft", "energy_above_hull_meV_per_atom": 42, "magnetic_order": "antiferromagnetic", "kind_of_order_is_decided_in_this_method": false}, "notes_on_the_results": {"notes": ["By Löwdin's projections, Nb1's d orbitals hold 4.31 electrons, and dxy + dx²−y² − (dxz + dyz)/2 − dz² is −0.08, with z along the axis of Vzz; Nb2's d orbitals hold 3.99 electrons, and dxy + dx²−y² − (dxz + dyz)/2 − dz² is −0.04, with z along the axis of Vzz; Nb3's d orbitals hold 4.31 electrons, and dxy + dx²−y² − (dxz + dyz)/2 − dz² is −0.08, with z along the axis of Vzz. These counts move charge from anions to cations, so they compare only between sites with like neighbours, and to about 0.03 electron. A positive imbalance makes Vzz more positive, but uneven p orbitals, which aren't counted, often outweigh it.", "At Te1, Te2, Te3, Te4, Se1 and Se2, a coarser mesh of k-points may change the gradient by up to a quarter, or by 0.04 × 10²¹ V/m² where it is small.", "The remaining notes are on the crystal's structure and ground state.", "The magnetic order is undecided, since the lowest states are too close to rank with confidence."]}, "run_times": {"this_property": ["r²SCAN+rVV10 single point with electric field gradients, 2 runs (18 atoms, spin-polarised): 80 s (225 k-points) and 3.2 min (576 k-points) on 16 vCPUs (AMD EPYC).", "r²SCAN+rVV10 single point (18 atoms, 225 k-points, spin-polarised): 1.8 min on 16 vCPUs (AMD EPYC).", "Together these used 1.7 vCPU-hours."]}}